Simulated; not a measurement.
{"formula": "VCrMn2", "space_group": "P4/mmm", "property": "magnetic ground state among collinear orders", "method": {"name": "r²SCAN", "program": "dft", "known_error": "On metals of V to Ni other than oxides and halides in our tests, it told rightly whether a magnet has a net moment or is an antiferromagnet in 82 of 96, made strong magnets' net moments 14% too large on average, and gave moments to 13 of 22 that have no magnetic order. Its competing phases and elements may have used any of our builds. Put on one zero, their energies agreed within 0.13 meV per atom in nine of ten, but about one magnetic run in fifty ended in another state."}, "notes": ["The moments are spins alone, and a site's is that within a sphere whose radius is about 0.4 of its atom's shortest bond.", "The polarisation is averaged over about 0.1 eV.", "Moments that are too large can reverse the polarisation's sign, as they do in iron.", "In our tests r²SCAN made most magnetic metals' net moments too large, a few by over half. A weak moment can be several times too large, and even a large one may not be real.", "r²SCAN's large moments on Mn made several metals' volumes over 5% too large in our tests."], "caution": "Some of these results are doubtful; see the notes after them.", "structure": {"cell": {"a": 4.278, "c": 3.021}, "sites": [["V", "1a", 0, 0, 0], ["Cr", "1c", 0.5, 0.5, 0], ["Mn", "2e", 0, 0.5, 0.5]], "relaxed_in": "r²SCAN", "starting_structure": "a calculated one from the Alexandria database"}, "values": {"magnetic_order": "ferrimagnetic", "kind_of_order_is_decided_in_this_method": true, "net_moment_μB_per_formula_unit": 1.0, "magnetisation_T": 0.21, "site_moments_μB": {"V": -2.13, "Cr": -2.91, "Mn": 3.34}, "spin_polarisation_at_fermi_level_percent": 95, "list_of_orders": [{"order": "the ground state's order (spins opposed in all of the Mn–V pairs at 2.62 Å and all of the Cr–Mn pairs at 2.62 Å)", "energy_meV_per_magnetic_atom": 0}, {"order": "spins opposed in half of the Mn–V pairs at 2.62 Å, half of the Cr–Mn pairs at 2.62 Å and all of the Cr–V pairs at 3.03 Å", "energy_meV_per_magnetic_atom": 332}, {"order": "Cr and Mn opposed to V (spins opposed in all of the Mn–V pairs at 2.62 Å and none of the Cr–Mn pairs at 2.62 Å)", "energy_meV_per_magnetic_atom": 373}]}, "ground_state": {"method": "r²SCAN", "program": "dft", "energy_above_hull_meV_per_atom": 0}, "notes_on_the_results": {"notes": ["By their coarse meshes of k-points, the list's energies can be several meV off.", "Spins are opposed in all of the Cr–Mn pairs at 2.62 Å and in all of the Mn–V pairs at 2.62 Å.", "This is the lowest state found from 11 collinear starts. The list's distances and energies, per V or Cr or Mn atom, are from rougher runs with fewer k-points, on the structure relaxed from parallel spins. Some spins of a parallel start turned over by themselves, so there is no relaxed parallel state to compare with. The list leaves out further states, from +388 up."]}}